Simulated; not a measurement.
{"formula": "Pd2HfF8", "space_group": "C2/m", "property": "effective masses", "method": {"name": "r²SCAN without spin–orbit coupling or phonons, as the bare bands' conductivity masses, averaged over each edge's carriers at 300 K", "program": "The DFT code and BoltzTraP2 26.3.1"}, "notes": ["A carrier's mass is the harmonic mean over directions.", "The distance to the next band is the least at one k-point, among the states within 0.1 eV of the edge.", "The masses are averaged over magnetic domains.", "The moments are held in their order, which a real crystal may have lost at 300 K. Another order, even of nearly the same energy, can halve or double a heavy mass.", "Values are capped at 50 mₑ. A heavier mass is only rough, and the interpolation's noise can make it far too light.", "The remaining notes are on the crystal's structure and ground state.", "r²SCAN can choose the wrong magnetic order, or give one to a crystal that really has none."], "caution": "Some of these results are doubtful; see the notes after them.", "values": {"electron_mass_mₑ": 7.3, "electron_masses_by_direction_mₑ": {"along c": 3.2, "along b": 12, "normal to the bc plane": "over 50"}, "electron_density_of_states_mass_mₑ": 15, "effective_density_of_conduction_states_at_300_K_per_cm3": 1.5e+21, "distance_to_the_next_conduction_band_of_its_spin_eV": 0.0, "hole_mass_mₑ": 16, "hole_masses_by_direction_mₑ": {"at 29° from [10−1]": 8.6, "at 12° from [101]": 17, "along b": "over 50"}, "hole_density_of_states_mass_mₑ": 17, "effective_density_of_valence_states_at_300_K_per_cm3": 1.7e+21, "distance_to_the_next_valence_band_of_its_spin_eV": 0.01}, "structure": {"cell": {"a": 9.631, "b": 7.233, "c": 4.443, "beta": 96.59}, "sites": [["Pd", "4i", 0.377, 0, 0.7351], ["Hf", "2a", 0, 0, 0], ["F", "4i", 0.1534, 0, 0.7352], ["F", "4i", 0.3969, 0, 0.2407], ["F", "8j", 0.1057, 0.2013, 0.2388]], "relaxed_in": "r²SCAN", "starting_structure": "a calculated one from the Alexandria database"}, "ground_state": {"method": "r²SCAN", "program": "dft", "energy_above_hull_meV_per_atom": 69, "magnetic_order": "antiferromagnetic"}, "notes_on_the_results": {"notes": ["Electrons: 3.22 mₑ along c, 11.5 along b and 92 normal to the bc plane, with a harmonic mean of 7.34. Their density-of-states mass, with all bands and valleys, is 15.1 mₑ. At the edge's own wavevector, the next band of its spin lies 0.12 eV higher. Among the states within 0.1 eV of the edge, that vertical distance falls to zero.", "Holes: 8.60 mₑ at 29° from [10−1], 17.4 at 12° from [101] and 64 along b, with a harmonic mean of 15.9. Their density-of-states mass, with all bands and valleys, is 16.6 mₑ. At the edge's own wavevector, the next band of its spin lies 0.06 eV lower. Among the states within 0.1 eV of the edge, that vertical distance falls to about 0.01 eV.", "The gap of these bands, 2.15 eV, is well under HSE06's, 3.97, so their edges may be other states than the real ones, or have other shapes.", "The magnetic cell is twice as large as the crystal's primitive cell. That folds the bands, so the next band can be the same one, brought from another wavevector.", "The remaining notes are on the crystal's structure and ground state.", "Without a U, the gap in r²SCAN of a compound with moments on an open d shell can be several times too narrow."], "on_the_method": {"known_error": "We have no test on magnets or on bands as narrow as its electrons' and holes', whose masses depend strongly on the functional, and whose real carriers often hop as small polarons."}}, "run_times": {"this_property": ["r²SCAN single point with band energies, 6 runs (22 atoms, 144 k-points, spin-polarised): from 32 s (bands at 1 k-point) to 75 s (bands at 320 k-points) on 16 vCPUs (AMD EPYC), summing to 5.4 min.", "BoltzTraP2, band interpolation and Boltzmann transport (22 atoms, 26 bands, 626 irreducible k-points): 18 s on 4 vCPUs (AMD EPYC).", "Together these used 88 vCPU-minutes."]}}